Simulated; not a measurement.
{"formula": "Li2PbSiS4", "space_group": "I-42m", "property": "relaxed structure and formation energy", "method": {"name": "r²SCAN", "program": "dft", "known_error": "On compounds other than oxides and halides in our tests, it missed measured formation enthalpies by 0.06 eV per atom and volumes by 1.6% on average. Its competing phases and elements may have used any of our builds. Put on one zero, their energies agreed within 0.13 meV per atom in nine of ten, but about one magnetic run in fifty ended in another state."}, "notes": ["A learned potential took the relaxation's first steps, and DFT finished it. No distortion of lower symmetry was looked for, except any that an order of spins or orbitals brings, so the crystal may be unstable against one.", "The values with spin–orbit coupling rest on a further run, with no atom moved. All the others leave it out. In our tests on four compounds of Pb, formation energies lay 0.12 eV per atom below measured enthalpies on average without the coupling, and 0.03 below with it.", "The hull is built from a list of measured and predicted phases of these elements, in the same method. Most of those were relaxed by a learned potential and then loosely by DFT, which in a few left the potential's cell as it was.", "Without spin–orbit coupling, which lowers free atoms of Tl, Pb, Bi and Po, the cohesive energy is too high.", "The formation energy is relative to bcc Li, fcc Pb, diamond Si and orthorhombic S₈.", "Our list of phases has no other structure of this formula, so none was compared.", "The gap in r²SCAN is typically 20 to 30% too narrow, by our tests.", "With spin–orbit coupling a gap in r²SCAN is usually too narrow, so it needn't be nearer the real one than the gap without."], "values": {"formation_energy_eV_per_atom": -1.093, "energy_above_hull_meV_per_atom": 0, "cohesive_energy_eV_per_atom": 3.9, "band_gap_eV": 2.65, "gap_is_direct": false, "least_direct_gap_eV": 2.7, "density_g_per_cm3": 3.84, "volume_Å3_per_atom": 20.39, "magnetic_order": "none", "formation_energy_with_spin_orbit_eV_per_atom": -1.058, "band_gap_with_spin_orbit_eV": 1.74, "least_direct_gap_with_spin_orbit_eV": 1.83, "dimensions_of_bonding": 3, "is_polar": false, "nearest_neighbours_Å": {"Si–S": 2.13, "Li–S": 2.46, "Pb–S": 3.08}, "neighbours": {"Li": "4 S at 2.46 Å [LiS₄, with angles of 95 and 146°]", "Pb": "8 S (4 at 3.08 and 4 at 3.20 Å) [PbS₈ triangular dodecahedron]", "Si": "4 S at 2.13 Å [SiS₄ tetrahedron]", "S": "1 Si at 2.13 Å, 2 Li at 2.46 Å and 2 Pb at 3.08 and 3.20 Å"}, "shortest_distances_of_other_pairs_Å": {"Li–Pb": 3.78, "Li–Si": 3.78, "Li–Li": 3.9, "Pb–Si": 3.9}, "lowest_mixture_of_other_formulas": [{"formula": "Li4SiS4", "space_group": "P-42_1c", "share_of_atoms": 0.562, "formation_energy_eV_per_atom": -1.344, "structure_is_by_analogy": true}, {"formula": "Pb2SiS4", "space_group": "P2_1/c", "share_of_atoms": 0.438, "formation_energy_eV_per_atom": -0.755, "structure_is_by_analogy": true}], "energy_above_that_mixture_meV_per_atom": -6}, "measured": ["Measured: band gap 2.51 eV (tetragonal)."], "structure": {"cell": {"a": 6.466, "c": 7.804}, "sites": [["Li", "4d", 0, 0.5, 0.25], ["Pb", "2a", 0, 0, 0], ["Si", "2b", 0, 0, 0.5], ["S", "8i", 0.1906, 0.1906, 0.3432]], "relaxed_in": "r²SCAN", "before_relaxation": {"source": "a calculated one, made by putting other elements into a structure from the Materials Project or the Crystallography Open Database and relaxing it with the learned potential PET-OMat", "space_group": "I-42m", "cell": {"a": 6.491, "c": 7.826}, "sites": [["Li", "4d", 0, 0.5, 0.25], ["Pb", "2a", 0, 0, 0], ["Si", "2b", 0, 0, 0.5], ["S", "8i", 0.1904, 0.1904, 0.3419]]}}, "notes_on_the_results": {"notes": ["Through its 4 S, Li shares edges with 4 Pb, and corners with 4 Li (Li–S–Li 137°) and 4 Si. Through its 8 S, Pb shares edges with 8 Li and 2 Si, and corners with 8 Pb and 4 Si. Through its 4 S, Si shares edges with 2 Pb, and corners with 8 Li and 4 Pb.", "The relaxed crystal is itself among the listed phases, one from OQMD.", "No moments survive from a start with parallel spins.", "The band gap is indirect, from the zone-boundary point k = (0.5, 0, 0.5) to a point near k = (0.69, 0, 0.14). The least direct gap lies at a point near k = (0.68, 0, 0.19). Here k is in the reciprocal axes of the conventional cell."]}, "run_times": {"relaxation_and_ground_state": ["r²SCAN single point, 2 runs (8 atoms): 4 s (45 k-points) and 7 s (75 k-points, spin-polarised) on 4 vCPUs.", "r²SCAN relaxation, 2 runs (8 atoms): 7 s (75 k-points, 6 steps) and 11 s (6×6×6 k-mesh, 4 steps) on 4 vCPUs (Intel Xeon 6975P-C).", "r²SCAN single point with band energies, 3 runs (8 atoms, 75 k-points): from 4 s (bands at 28 k-points) to 17 s (bands at 12 k-points) on 4 vCPUs, summing to 29 s.", "r²SCAN+SOC single point with band energies, 2 runs (8 atoms, 45 k-points): 6 s (bands at 11 k-points) and 36 s (with a search for the band edges over many further k-points) on 4 vCPUs.", "Together these used 6.7 vCPU-minutes."]}}